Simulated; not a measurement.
{"formula": "K2PaPuO6", "space_group": "P4/mmm", "property": "electric field gradients and quadrupole couplings", "method": {"name": "r²SCAN+U (U = 1 eV on Pu)", "program": "dft", "known_error": "In our tests on 74 crystals, none a known magnet or with a U, 83 quadrupole couplings lay typically 10% from the measured ones, but small ones can be far off, and in four salts with nearly degenerate d orbitals Fe's Mössbauer splittings were mostly 1.6 to 3 times too large."}, "notes": ["The gradients are for atoms at rest. Vzz is the tensor's principal value of largest size. A coupling is the size of eQVzz/h, for the isotope's tabulated quadrupole moment Q (Stone, IAEA, INDC(NDS)-0833, 2021). A site's number counts its element's sites in the structure's order.", "Spin–orbit coupling is left out, which can move the gradients at and beside Pa and Pu. In our tests it moved some heavy elements' by next to nothing, and Bi's in Bi₂Se₃ by over half.", "The gradients are those of the magnetic state, whose order, uneven filling of the orbitals or slight distortion can give a site a gradient or an asymmetry that the structure's symmetry forbids. Where it makes a site's atoms differ, the largest is given. An NQR line leaves out the hyperfine field of that order, which would split it.", "The remaining notes are on the crystal's structure and ground state.", "Few compounds of Pa have been made, so a missing competing phase is likelier than usual.", "With spin–orbit coupling a gap in r²SCAN+U is usually too narrow, so it needn't be nearer the real one than the gap without.", "r²SCAN+U can choose the wrong magnetic order, or give one to a crystal that really has none."], "caution": "The crystal's structure or ground state is in some doubt; see the notes after the results.", "structure": {"cell": {"a": 4.314, "c": 8.613}, "sites": [["K", "2g", 0, 0, 0.2591], ["Pa", "1c", 0.5, 0.5, 0], ["Pu", "1d", 0.5, 0.5, 0.5], ["O", "2e", 0, 0.5, 0.5], ["O", "2f", 0, 0.5, 0], ["O", "2h", 0.5, 0.5, 0.2536]], "relaxed_in": "r²SCAN+U (U = 1 eV on Pu)", "starting_structure": "a calculated one from the Alexandria database"}, "values": {"sites": {"K": {"Vzz_1e21_V_per_m2": 0.0}, "Pa": {"Vzz_1e21_V_per_m2": null}, "Pu": {"Vzz_1e21_V_per_m2": null}, "O1": {"Vzz_1e21_V_per_m2": 5.21, "asymmetry": 0.09, "isotope": "17O", "quadrupole_coupling_size_MHz": 3.23, "highest_NQR_line_MHz": 0.967}, "O2": {"Vzz_1e21_V_per_m2": 0.24, "asymmetry": 0.36, "isotope": "17O", "quadrupole_coupling_size_MHz": 0.147, "highest_NQR_line_MHz": 0.043}, "O3": {"Vzz_1e21_V_per_m2": 3.03, "asymmetry": 0.0, "isotope": "17O", "quadrupole_coupling_size_MHz": 1.88, "highest_NQR_line_MHz": 0.564}}}, "ground_state": {"method": "r²SCAN+U", "program": "dft", "energy_above_hull_meV_per_atom": 15, "magnetic_order": "antiferromagnetic"}, "notes_on_the_results": {"notes": ["In 10²¹ V/m², Vzz comes out as +12.7 (asymmetry 0.00) at Pa and −9.0 (asymmetry 0.00) at Pu. That isn't given as a value, since the f shell may be partly filled, and this calculation can't be relied on for which of its orbitals are filled.", "At K, Vzz is under 0.005 in size, and is counted as zero.", "The remaining notes are on the crystal's structure and ground state.", "The ground state's moments on plutonium are the spins alone, without the orbital moments that spin–orbit coupling brings. The real moments on plutonium, and their order, may be quite different, or they may vanish.", "The electrons with a U may settle in several states, and this is the lowest that a search found in this cell."]}, "run_times": {"this_property": ["r²SCAN+U single point with electric field gradients (20 atoms, 147 k-points, spin-polarised): 43 s on 16 vCPUs (Intel Xeon)."]}}